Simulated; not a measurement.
{"formula": "LiTl4Np3Te8", "space_group": "R-3m", "property": "orbital make-up of the electronic states", "method": {"name": "r²SCAN+rVV10, with Löwdin's projections of the states", "program": "our DFT code", "known_error": "In our tests on 61 crystals, our DFT code and VASP agreed within 0.05 eV on a centre and 1 point on a share nine times in ten, but another choice of orbitals often changes a share by 10 to 60% of itself, and typically moves a centre by 0.1 eV, or by 0.3 for an early metal's d and 0.7 for a metal's p."}, "notes": ["Our DFT code projects the states on free atoms' orbitals, made orthogonal by Löwdin's method, and our own script averages over energy, so counts and shares are approximate.", "A shell's centre is the mean energy of the middle 80% of its filled states, over all its element's atoms, and its marks are the means around their 10% and 90% points. Its count includes its share of the bonds, so a formally empty shell has one too.", "Energies are from the Fermi level, and states are counted down to −12 eV, or −17 for Tl 6s, Tl 6p, Np 6d, Te 5s and Te 5p. A shell may have gaps between its marks, so its centre is a mean and needn't be a level. Weight in a distant band can pull a mark far out, and the centre too.", "In reality the 5f states of Np are much changed by spin–orbit coupling and by correlation, which are left out, so their figures are only a rough guide.", "Densities of states are of both spins, and are converged to about 5%, except beside narrow peaks and in dips. Those at the Fermi level are averaged over about 0.1 eV, so beside a steep edge they take in its tail.", "The rest of the states lies in shells that aren't named, such as most elements' outer s, or in no orbital, as between the atoms. Most metals' empty p shells aren't projected on, so their neighbours' counts and shares take in part of that weight.", "The d shell of Np is wide enough to take in part of the neighbours' states, so its weight in the filled states and at the Fermi level can be too high.", "These states are calculated without spin–orbit coupling, which would split Te 5p and Tl 6p.", "The remaining notes are on the crystal's structure and ground state.", "A partly filled 5f shell has several states in r²SCAN, and a calculation can end in one that is up to 0.1 eV per atom above the lowest, with another gap and another ranking of the magnetic orders. In our tests, r²SCAN's volumes for metals with moments on uranium, plutonium or americium ran from 6% too small to 15% too large.", "The ground state's moments on neptunium are the spins alone, without the orbital moments that spin–orbit coupling brings. The real moments on neptunium, and their order, may be quite different, and in many such metals they vanish.", "r²SCAN+rVV10 can give a metal moments that are too large, or that the real one lacks, and can choose the wrong order."], "caution": "The crystal's structure or ground state is in some doubt; see the notes after the results.", "structure": {"cell": {"a": 8.852, "c": 24.1}, "sites": [["Li", "3a", 0, 0, 0], ["Tl", "3b", 0, 0, 0.5], ["Tl", "9d", 0.5, 0, 0.5], ["Np", "9e", 0.5, 0, 0], ["Te", "6c", 0, 0, 0.2595], ["Te", "18h", 0.1662, 0.8338, 0.5946]], "relaxed_in": "r²SCAN+rVV10", "starting_structure": "a calculated one from the Alexandria database"}, "values": {"filled_shells": {"Tl 6s": {"electrons_per_atom": 1.9, "centre_eV": -4.63, "lower_mark_eV": -5.8, "upper_mark_eV": -0.9}, "Tl 6p": {"electrons_per_atom": 1.1, "centre_eV": null, "lower_mark_eV": null, "upper_mark_eV": -1.1}, "Np 6d": {"electrons_per_atom": 2.2, "centre_eV": null, "lower_mark_eV": null, "upper_mark_eV": -0.9}, "Np 5f": {"electrons_per_atom": 4.1, "centre_eV": -0.85, "lower_mark_eV": -1.7, "upper_mark_eV": -0.3}, "Te 5s": {"electrons_per_atom": 1.7, "centre_eV": -10.4, "lower_mark_eV": -11.2, "upper_mark_eV": -8.8}, "Te 5p": {"electrons_per_atom": 4.4, "centre_eV": -1.89, "lower_mark_eV": -3.7, "upper_mark_eV": -0.6}}, "states_at_the_fermi_level_per_eV_per_atom": 0.46, "mean_states_per_eV_per_atom_in_ranges_from_the_fermi_level": {"−1.5 to 0 eV": 1.13, "−0.3 to 0 eV": 0.6, "0 to 0.3 eV": 0.27, "0 to 1.5 eV": 0.41}, "shares_at_the_fermi_level_percent": {"Te 5p": 42, "Np 5f": 42, "Np 6d": 6, "Tl 6s": 5, "Tl 6p": 2, "Te 5s": 1, "the rest": 2}, "states_at_the_fermi_level_per_eV_per_atom_of_its_element": {"Tl 6s": 0.092, "Tl 6p": 0.045, "Np 6d": 0.16, "Np 5f": 1.02, "Te 5s": 0.005, "Te 5p": 0.39}}, "ground_state": {"method": "r²SCAN+rVV10", "program": "our DFT code", "energy_above_hull_meV_per_atom": 48, "magnetic_order": "ferromagnetic"}, "notes_on_the_results": {"notes": ["Part of Tl 6p lies far down, among the s bands, which pull its lower mark down to −10.5 eV, and can pull its centre too, which comes out at −3.71 eV, so neither is given as a value.", "Part of Np 6d lies far down, among the s bands, which pull its lower mark down to −10.1 eV, and can pull its centre too, which comes out at −2.97 eV, so neither is given as a value.", "Within 1.5 eV of the Fermi level the density of states, per eV and atom and averaged over about 0.1 eV, is highest (2.04) at +1.30 eV. It stays above half of that from +1.23 to +1.43 eV. Unaveraged, it is under 0.002, as in a gap or a very light band, from about +0.78 to +1.18 eV.", "The remaining notes are on the crystal's structure and ground state.", "The ground state's Fermi level lies about 0.8 eV below a gap of about 0.5 eV, with 2 holes between them for every 16 atoms. DFT can miss strong correlation in the 5f bands of neptunium, so the real states at the Fermi level may be quite different."]}, "run_times": {"this_property": ["Our DFT code, r²SCAN+rVV10 single point with density of states (16 atoms, 5×5×5 k-mesh, 9×9×9 k-mesh for the density of states, spin-polarised): 1.8 min on 16 vCPUs (AMD EPYC)."]}}